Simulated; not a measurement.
{"series": "The Al adatom on Al3Hf (D022)", "what_changes": "the face", "about": "These values are gathered from the members' own records, and the series may have further members that aren't given here. A pair of members is compared in the methods that have both. The methods disagree on it if two put it in opposite orders, each by more than any stated margin, and it's otherwise too close to tell if one is within that margin. Signs are counted likewise. A percentage is null where the mean size is within the margin. Agreement between methods doesn't show that they're right.", "quantities": [{"quantity": "its migration barrier in the easiest direction, in eV", "methods_and_checks": ["Plane-wave DFT, on the structures of each member's meta-GGA, which began from a learned potential's search. PBEsol and RPBE are single points. A migration barrier is the highest saddle of the lowest route found on which the defect advances without end, over the lowest form that has the same atoms, which needn't lie on that route. The faces are bare and relaxed, and are ideal cuts unless a note says otherwise. A plane's energy here is the mean of an ideal cut's two sides, so a single face of another plane can be lower. This method missed its lab check. The main method differed from 11 measured barriers of a metal's own adatom, on faces of Al, Cu, Ir, Rh and W, by 22% on average (9 too high), and gave no value for 1 more. Our limit for passing is 20%. Vacancies, formation energies and compounds' faces are unchecked."], "members": [{"member": "(001)", "note": "Its cell has 80 sites. From the route's own lowest form its barrier is 0.58 eV in r²SCAN. Its face's top atoms have shifted, to a form that DFT puts under the ideal cut.", "r²SCAN": 0.8, "PBEsol": 0.86, "RPBE": 0.74}, {"member": "(101)", "note": "Its cell has 96 sites.", "r²SCAN": 0.39, "PBEsol": 0.25, "RPBE": 0.24}, {"member": "(112)", "note": "Its cell has 80 sites. Its face's top atoms have shifted, to a form that DFT puts under the ideal cut. The search found other magnetic states, lower by up to 0.09 eV in r²SCAN. Their energies are used, but their structures weren't relaxed again. r²SCAN tends to overstate metals' magnetism.", "r²SCAN": 0.82, "PBEsol": 0.72, "RPBE": 0.74}], "agreement": {"margin": 0.05, "all methods": {"on_each_member's_sign": {"agree": 3, "disagree": 0}, "on_each_pair's_order": {"agree": 2, "disagree": 0, "too_close_to_tell": 1}}, "PBEsol against r²SCAN": {"on_each_member's_sign": {"agree": 3, "disagree": 0}, "on_each_pair's_order": {"agree": 2, "disagree": 0, "too_close_to_tell": 1}, "mean_difference": -0.06, "mean_absolute_difference_as_percent_of_the_mean_size": 14.9, "mean_absolute_difference_in_changes_between_members_as_percent_of_their_mean_size": 46.5}, "RPBE against r²SCAN": {"on_each_member's_sign": {"agree": 3, "disagree": 0}, "on_each_pair's_order": {"agree": 2, "disagree": 0, "too_close_to_tell": 1}, "mean_difference": -0.0967, "mean_absolute_difference_as_percent_of_the_mean_size": 14.4, "mean_absolute_difference_in_changes_between_members_as_percent_of_their_mean_size": 20.9}}}, {"quantity": "its activation energy in the easiest direction, with its effective formation from the bulk at the exact composition, in eV", "methods_and_checks": ["Plane-wave DFT, on the structures of each member's meta-GGA, which began from a learned potential's search. PBEsol and RPBE are single points. A migration barrier is the highest saddle of the lowest route found on which the defect advances without end, over the lowest form that has the same atoms, which needn't lie on that route. The faces are bare and relaxed, and are ideal cuts unless a note says otherwise. A plane's energy here is the mean of an ideal cut's two sides, so a single face of another plane can be lower. This method missed its lab check. The main method differed from 11 measured barriers of a metal's own adatom, on faces of Al, Cu, Ir, Rh and W, by 22% on average (9 too high), and gave no value for 1 more. Our limit for passing is 20%. Vacancies, formation energies and compounds' faces are unchecked."], "members": [{"member": "(001)", "note": "Its cell has 80 sites. From the route's own lowest form its barrier is 0.58 eV in r²SCAN. Its face's top atoms have shifted, to a form that DFT puts under the ideal cut.", "r²SCAN": 1.12, "PBEsol": 1.21, "RPBE": 0.95}, {"member": "(101)", "note": "Its cell has 96 sites.", "r²SCAN": 1.23, "PBEsol": 1.13, "RPBE": 1.05}, {"member": "(112)", "note": "Its cell has 80 sites. Its face's top atoms have shifted, to a form that DFT puts under the ideal cut. The search found other magnetic states, lower by up to 0.09 eV in r²SCAN. Their energies are used, but their structures weren't relaxed again. r²SCAN tends to overstate metals' magnetism.", "r²SCAN": 1.36, "PBEsol": 1.27, "RPBE": 1.18}], "agreement": {"margin": 0.05, "all methods": {"on_each_member's_sign": {"agree": 3, "disagree": 0}, "on_each_pair's_order": {"agree": 2, "disagree": 1}}, "PBEsol against r²SCAN": {"on_each_member's_sign": {"agree": 3, "disagree": 0}, "on_each_pair's_order": {"agree": 2, "disagree": 1}, "mean_difference": -0.0333, "mean_absolute_difference_as_percent_of_the_mean_size": 7.5, "mean_absolute_difference_in_changes_between_members_as_percent_of_their_mean_size": 79.2}, "RPBE against r²SCAN": {"on_each_member's_sign": {"agree": 3, "disagree": 0}, "on_each_pair's_order": {"agree": 3, "disagree": 0}, "mean_difference": -0.177, "mean_absolute_difference_as_percent_of_the_mean_size": 14.3, "mean_absolute_difference_in_changes_between_members_as_percent_of_their_mean_size": 4.2}}}]}